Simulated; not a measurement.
{"formula": "CdSbP", "space_group": "C2", "property": "band gap", "method": {"name": "HSE06, without phonons or spin–orbit coupling, but for the values that name the coupling", "program": "dft"}, "notes": ["HSE06's band edges were sought on its k-mesh, at points where the ground state's bands lie at or near their edges, and where its own levels pointed to a narrower gap. So a place that symmetry doesn't fix is usually taken from those bands, and is only rough.", "The change that spin–orbit coupling makes to the gap is from HSE06 made self-consistent with it.", "Coordinates of k are in the reciprocal axes of the conventional cell."], "values": {"band_gap_eV": 0.71, "gap_type": "indirect", "valence_top_at": "zone-boundary point k = (0, 0, 0.5)", "conduction_bottom_at": "Γ", "least_direct_gap_eV": 1.36, "least_direct_gap_at": "near k = (0.64, 0, −0.37)", "band_gap_with_spin_orbit_eV": 0.7, "least_direct_gap_with_spin_orbit_eV": 1.27}, "structure": {"cell": {"a": 4.75, "b": 11.494, "c": 6.212, "beta": 111.72}, "sites": [["Cd", "2a", 0, 0, 0], ["Cd", "2b", 0, 0.3053, 0.5], ["Sb", "4c", 0.0273, 0.6653, 0.7815], ["P", "4c", 0.1934, 0.358, 0.1681]], "relaxed_in": "r²SCAN+rVV10", "starting_structure": "a calculated one from the Alexandria database"}, "ground_state": {"method": "r²SCAN+rVV10", "program": "dft", "energy_above_hull_meV_per_atom": 64, "band_gap_eV": 0.46, "band_gap_with_spin_orbit_eV": 0.46, "magnetic_order": "none"}, "notes_on_the_results": {"on_the_method": {"known_error": "In our tests on 27 semiconductors to which it gave under 1 eV, HSE06 missed the measured gap by 0.2 eV on average."}}, "run_times": {"this_property": ["HSE06 single point with band energies, 2 runs (6 atoms): 9 s (24 k-points, bands at 1 k-point) and 32 s (108 k-points, bands at 7 k-points) on 16 vCPUs.", "HSE06+SOC single point with band energies (6 atoms, 24 k-points, bands at 1 k-point): 63 s on 16 vCPUs (AMD EPYC).", "Together these used 28 vCPU-minutes."]}}